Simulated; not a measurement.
{"formula": "Ag2MgSnSe4", "space_group": "I-4", "property": "surface energy and band edges", "of": {"face": "(0 0 1)", "terminations": ["half a plane of AgMg, with 2 Se at 1.45 Å beneath it as cut", "half a plane of AgMg, with 2 Se at 1.45 Å beneath it as cut"]}, "method": {"name": "r²SCAN+rVV10 on a slab, with HSE06 for the band edges that are marked so", "program": "dft", "known_error": "In our tests on ten faces, ionisation energies were on average 0.4 eV off in HSE06 and 0.8 in r²SCAN, and up to 1.1 and 1.7 too low (MgO), and seven faces' affinities 0.3 and 0.4 eV off on average, and up to 0.9 and 1.2; the surface energy is untested."}, "notes": ["The band edges are the crystal's own, and leave out the face's states in the gap, which either side may hold.", "The cut leaves half of one plane on each side, and a face that ends in a whole plane can have very different values.", "The cut breaks 5.4 Ag–Se (2.63 Å) and 5.4 Mg–Se (2.56 Å) bonds per nm², for the two new faces together.", "The slab's two sides end in the same planes, but their atoms may lie differently, so its energy and stress are their means, and any pair of numbers has one for each.", "The slab is bare and stoichiometric. A learned potential (PET-OMat) chose its cut and starting positions, from which r²SCAN+rVV10 relaxed it, with its middle held. A reconstruction may have been missed.", "The values leave out spin–orbit coupling.", "The remaining notes are on the crystal's structure and ground state.", "r²SCAN+rVV10 puts Cu's and Ag's filled d levels too high, so such a compound's gap is typically 0.6 to 1.1 eV too narrow, and can close."], "caution": "Some of these results are doubtful; see the notes after them.", "structure": {"cell": {"a": 6.075, "c": 11.688}, "sites": [["Ag", "2a", 0, 0, 0], ["Ag", "2c", 0, 0.5, 0.25], ["Mg", "2b", 0, 0, 0.5], ["Sn", "2d", 0, 0.5, 0.75], ["Se", "8g", 0.2378, 0.2527, 0.6245]], "relaxed_in": "r²SCAN+rVV10", "starting_structure": "a calculated one from the Alexandria database", "slab": {"atoms": 64, "thickness_A": 23.4, "surface_cell": {"a": 6.08, "b": 12.15, "gamma": 90.0}}}, "values": {"mean_surface_energy_J_per_m2": 0.51, "ionisation_energy_eV": [6.15, 6.18], "electron_affinity_eV": [5.42, 5.45], "ionisation_energy_hse06_eV": [6.52, 6.57], "electron_affinity_hse06_eV": [5.21, 5.27], "filled_surface_states_above_valence_top_eV": 0.3, "mean_tensile_surface_stress_averaged_over_directions_N_per_m": 0.2, "outer_atoms_move_out_from_slab_middle_A": [{"Mg": -2.98, "Ag": -1.34}, {"Ag": -1.45, "Mg": -2.83}]}, "ground_state": {"method": "r²SCAN+rVV10", "program": "dft", "energy_above_hull_meV_per_atom": 19, "magnetic_order": "none"}, "notes_on_the_results": {"notes": ["Relaxing forms new Ag–Se bonds of 2.52 Å in place of severed ones.", "It moves Mg atoms by up to 4.2 Å, so the values are of a face that has rearranged, and may no longer end as it was cut."]}, "run_times": {"this_property": ["The learned potential PET-OMat, first guess at the structure, which DFT may not use (8 atoms): 9 s on 4 vCPUs (AMD EPYC).", "The learned potential PET-OMat, screening and relaxations of candidate slabs, 5 runs (at most 128 atoms): from 48 s (1 face) to 6.3 min (14 faces) on 16 vCPUs (AMD EPYC), summing to 11 min.", "r²SCAN+rVV10 single point, 36 runs: from 18 s (32 atoms, 6 k-points, cell with vacuum) to 7.1 min (96 atoms, 25 k-points, cell with vacuum) on 16 vCPUs, summing to 60 min.", "r²SCAN+rVV10 single point, 4 runs (8 atoms): from 21 s (128 k-points) to 37 s (165 k-points) on 4 vCPUs (AMD EPYC), summing to 2.0 min.", "r²SCAN+rVV10 relaxation in a fixed cell, 7 runs (cell with vacuum): from 46 s (32 atoms, 8 k-points, 7 steps) to 4.7 min (64 atoms, 8 k-points, 9 steps) on 16 vCPUs, summing to 15 min.", "r²SCAN+rVV10 single point with band energies, 3 runs (cell with vacuum): from 88 s (40 atoms, 16 k-points, bands at 20 k-points) to 3.6 min (64 atoms, 15 k-points, bands at 17 k-points) on 16 vCPUs (AMD EPYC), summing to 7.2 min.", "r²SCAN+rVV10 single point with band energies, 2 runs (8 atoms, bands at 1 k-point): 11 s (75 k-points) and 14 s (5×5×5 k-mesh) on 4 vCPUs (AMD EPYC).", "HSE06 single point (8 atoms, 75 k-points): 18 s on 16 vCPUs (AMD EPYC).", "HSE06 single point (48 atoms, 6 k-points, cell with vacuum): 31 min on 32 vCPUs (AMD EPYC).", "HSE06 single point, 2 runs (6 k-points, cell with vacuum): 10 min (24 atoms) and 19 min (32 atoms) on 16 vCPUs (AMD EPYC).", "Together these used 50 vCPU-hours.", "These runs were for 8 cuts of its faces together."]}}